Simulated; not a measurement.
{"formula": "Ca2Zn2Si3", "space_group": "Cmcm", "property": "relaxed structure and formation energy", "method": {"name": "r²SCAN", "program": "dft", "known_error": "On alloys and other crystals with few anions or none in our tests, it missed measured formation enthalpies by 0.05 eV per atom and volumes by 1.5% on average. Its competing phases and elements may have used any of our builds. Put on one zero, their energies agreed within 0.13 meV per atom in nine of ten, but about one magnetic run in fifty ended in another state."}, "notes": ["A learned potential took the relaxation's first steps, and DFT finished it. No distortion of lower symmetry was looked for, except any that an order of spins or orbitals brings, so the crystal may be unstable against one.", "The hull is built from a list of measured and predicted phases of these elements, in the same method. Most of those were relaxed by a learned potential and then loosely by DFT, which in a few left the potential's cell as it was.", "The states at the Fermi level are averaged over about 0.1 eV.", "A label such as Ca1 counts that element's sites, in the structure's order.", "The formation energy is relative to fcc Ca, hcp Zn and diamond Si.", "Our list of phases has no other structure of this formula, so none was compared."], "values": {"formation_energy_eV_per_atom": -0.401, "energy_above_hull_meV_per_atom": 56, "cohesive_energy_eV_per_atom": 3.42, "band_gap_eV": 0.0, "states_at_fermi_level_per_eV_per_atom": 0.2, "unenhanced_sommerfeld_coefficient_mJ_per_K2_per_mol_of_atoms": 0.47, "density_g_per_cm3": 3.67, "volume_Å3_per_atom": 19.06, "magnetic_order": "none", "dimensions_of_bonding": 3, "is_polar": false, "nearest_neighbours_Å": {"Si–Si": 2.33, "Zn–Si": 2.47, "Ca–Si": 3.05}, "neighbours": {"Ca1": "9 Si (4 at 3.10, 1 at 3.13 and 4 at 3.19 Å), 4 Zn at 3.56 Å and 5 Ca (1 at 3.69, 2 at 3.79 and 2 at 3.83 Å)", "Ca2": "8 Si (4 at 3.05, 2 at 3.11 and 2 at 3.56 Å), 6 Zn (4 at 3.08 and 2 at 3.12 Å) and 3 Ca (1 at 3.69 and 2 at 3.83 Å)", "Zn": "4 Si (1 at 2.47, 1 at 2.61 and 2 at 2.65 Å), 1 Zn at 2.55 Å and 5 Ca (2 at 3.08, 1 at 3.12 and 2 at 3.56 Å) [2 more Zn at 3.27 Å]", "Si1": "6 Zn (2 at 2.61 and 4 at 2.65 Å) and 5 Ca (2 at 3.11, 1 at 3.13 and 2 at 3.56 Å)", "Si2": "2 Si at 2.33 and 2.35 Å, 1 Zn at 2.47 Å and 6 Ca (2 at 3.05, 2 at 3.10 and 2 at 3.19 Å)"}, "lowest_mixture_of_other_formulas": [{"formula": "Ca3Zn2Si4", "space_group": "P-62m", "share_of_atoms": 0.701, "formation_energy_eV_per_atom": -0.519, "structure_is_from": "our own calculations"}, {"formula": "Ca2Zn5Si3", "space_group": "P4mm", "share_of_atoms": 0.26, "formation_energy_eV_per_atom": -0.361, "structure_is_by_analogy": true}, {"formula": "Si", "share_of_atoms": 0.039}], "energy_above_that_mixture_meV_per_atom": 56}, "structure": {"cell": {"a": 4.451, "b": 18.003, "c": 6.662}, "sites": [["Ca", "4c", 0, 0.0501, 0.25], ["Ca", "4c", 0, 0.8451, 0.25], ["Zn", "8f", 0, 0.3131, 0.5583], ["Si", "4c", 0, 0.2241, 0.25], ["Si", "8f", 0, 0.4412, 0.0737]], "relaxed_in": "r²SCAN", "before_relaxation": {"source": "a calculated one from the Alexandria database", "space_group": "Cmcm", "cell": {"a": 4.458, "b": 18.148, "c": 6.706}, "sites": [["Ca", "4c", 0, 0.0495, 0.25], ["Ca", "4c", 0, 0.8462, 0.25], ["Zn", "8f", 0, 0.3131, 0.5574], ["Si", "4c", 0, 0.2236, 0.25], ["Si", "8f", 0, 0.4412, 0.0737]]}}, "notes_on_the_results": {"notes": ["The relaxed crystal is itself among the listed phases, one from Alexandria.", "No moments survive from a start with parallel spins.", "It has no gap, as the valence and conduction bands overlap, by at least 0.52 eV."]}, "run_times": {"relaxation_and_ground_state": ["The learned potential PET-MAD, first guess at the structure, which DFT may not use (14 atoms): 17 s on 4 vCPUs (AMD EPYC).", "r²SCAN single point, 3 runs (14 atoms): from 14 s (120 k-points, light settings) to 27 s (120 k-points, spin-polarised, light settings) on 4 vCPUs (AMD EPYC), summing to 57 s.", "r²SCAN single point (14 atoms, 360 k-points): 12 s on 16 vCPUs (AMD EPYC).", "r²SCAN relaxation, 2 runs (14 atoms): 13 s (162 k-points, 6 steps) and 24 s (360 k-points, 5 steps) on 16 vCPUs (AMD EPYC).", "r²SCAN single point with band energies, 3 runs (14 atoms, 162 k-points): from 9 s (bands at 47 k-points) to 19 s (bands at 494 k-points) on 16 vCPUs (AMD EPYC), summing to 40 s.", "r²SCAN single point with band energies (14 atoms, 162 k-points, bands at 22 k-points): 18 s on 4 vCPUs (AMD EPYC).", "Together these used 30 vCPU-minutes."]}}